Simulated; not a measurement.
{"formula": "NiP2", "space_group": "C2/c", "property": "an insulator's optical gap, which is its quasiparticle gap less the exciton's binding", "method": {"name": "G₀W₀ with the Wannier–Mott model, starting from the crystal as relaxed in r²SCAN", "program": "dft", "as_run": ["Optical gap by G₀W₀, with the Wannier–Mott model in place of the Bethe–Salpeter equation, in the DFT code, from r²SCAN's states on its structure from r²SCAN. Spin–orbit coupling, phonons and the ions' screening are left out."], "by_quantity": ["optical gap: G₀W₀ and the Wannier–Mott model, for the lowest exciton, which may be dark or indirect; with the binding by the Wannier–Mott model"], "in_general": "The lowest singlet exciton's binding energy is taken off G₀W₀'s gap from r²SCAN. Spin–orbit coupling, phonons and the ions' screening are left out. The result missed 45 measured optical gaps above 3 eV by 0.4 eV on average, against HSE06's 0.8. It averaged 0.3 eV too low above 5 eV. Those tests extrapolated the basis, where this calculation takes the DFT code's correction for it, and their errors needn't hold where compact d or f levels form a band edge. The DFT code calculates the quasiparticle levels and solves the equation. Our own scripts extrapolate both in k-points, apply the DFT code's correction for the incomplete basis, subtract the binding from the gap, and use the Wannier–Mott formula for an exciton that is too wide.", "caveats": ["No parameter was fitted to measurement, but r²SCAN is G₀W₀'s usual start here because it came nearest to measured gaps in tests, which may have included this crystal."]}, "notes": ["Optical gap by G₀W₀, with the Wannier–Mott model in place of the Bethe–Salpeter equation, in the DFT code, from r²SCAN's states on its structure from r²SCAN. Spin–orbit coupling, phonons and the ions' screening are left out."], "caution": "Some of these results are doubtful; see the notes after them.", "structure": {"cell": {"a": 6.472, "b": 5.574, "c": 5.596, "beta": 119.16}, "sites": [["Ni", "4c", 0.25, 0.25, 0], ["P", "8f", 0.1953, 0.115, 0.3332]], "relaxed_in": "r²SCAN", "starting_structure": "a measured one from the Crystallography Open Database"}, "values": {"optical_gap_by_G₀W₀_and_the_Wannier–Mott_model_in_eV": "0.6 (with the binding by the Wannier–Mott model)", "energy_of_the_lowest_direct_exciton_by_G₀W₀_and_the_Wannier–Mott_model_in_eV": 0.63, "excess_of_the_least_direct_gap_over_the_band_gap_by_G₀W₀_before_the_exciton_in_eV": 0.04, "binding_energy_of_the_exciton_that_the_optical_gap_counts_in_eV": null, "band_gap_by_G₀W₀_before_the_exciton_in_eV": 0.6, "is_found_to_have_a_dark_or_weak_lowest_exciton_with_no_bright_line_within_0.4_eV_(counted_as_no_if_its_brightness_isn't_calculated)": false}, "notes_on_the_results": {"notes": ["Band gap by G₀W₀: 0.60 eV, indirect, from a point near k = (0.46, 0.12, −0.46) to a point near k = (0.5, 0, −0.61). At their nearest, the two edges' k-points lie 0.22 Å⁻¹ apart. The least direct gap is 0.63 eV, at a point near k = (0.51, 0, −0.6). Other k-points, in another valley or along a flat band, lie so near an edge in energy that whether the gap is direct is too close to tell. Taken at face value, the valence band is 0.03 eV lower at a point near k = (0.34, 0.29, −0.3) than at a point near k = (0.46, 0.12, −0.46). Here k is in the reciprocal axes of the conventional cell.", "The bands' curvature at r²SCAN's least direct gap suggests an exciton too wide for the equation's k-meshes, so the equation wasn't tried. The Wannier–Mott model stands in, with r²SCAN's masses and an electronic permittivity of 21.84 by perturbation theory. The exciton's brightness isn't calculated.", "Optical gap: 0.60 eV, with a numerical error of about 0.28 eV. That error's share from the basis isn't measured for this crystal, but is taken as 40% of G₀W₀'s correction for it, and at least 0.25 eV. The binding energy is taken off the band gap, which lies a little under the least direct one.", "The compact d levels of Ni converge very slowly with the basis in GW, so where they form a band edge, the gap rests on the DFT code's correction for that basis, and may be off by a few tenths of an eV. If the gap lies between d levels of Ni, it is among the least sure in GW, and two starts can differ by over 0.5 eV."], "on_the_method": {"caveats": ["The bands' curvature at r²SCAN's least direct gap suggests an exciton too wide for the equation's k-meshes, so the equation wasn't tried. The Wannier–Mott model stands in, with r²SCAN's masses and an electronic permittivity of 21.84 by perturbation theory.", "The compact d levels of Ni converge very slowly with the basis in GW, so where they form a band edge, the gap rests on the DFT code's correction for that basis, and may be off by a few tenths of an eV."], "uncertainty_of_the_calculation": {"optical gap": "0.28 eV"}}}, "run_times": {"this_calculation": ["G₀W₀@r²SCAN quasiparticle energies with their ground state (6 atoms, 75 k-points, 228 bands, 100 eV screening cutoff): 24 s on 4 vCPUs (Intel Xeon).", "G₀W₀@r²SCAN quasiparticle energies with their ground state (6 atoms, 144 k-points, 228 bands, 100 eV screening cutoff): 13 s on 16 vCPUs (AMD EPYC).", "G₀W₀@r²SCAN quasiparticle energies without the basis correction, with their ground state (6 atoms, 144 k-points, 228 bands, 100 eV screening cutoff): 51 s on 4 vCPUs (Intel Xeon).", "G₀W₀@r²SCAN quasiparticle energies with the basis correction, with their ground state (6 atoms, 144 k-points, 157 bands, 100 eV screening cutoff): 87 s on 4 vCPUs (Intel Xeon).", "r²SCAN single point with band energies, 3 runs (6 atoms): from 9 s (240 k-points, bands at 56 k-points) to 10 s (441 k-points, bands at 53 k-points) on 4 vCPUs (Intel Xeon), summing to 28 s.", "r²SCAN DFPT permittivity and Born charges with their ground state (6 atoms, 968 k-points, 1,152-point k-mesh for the field's response in a reduced basis, 6,400-point k-mesh for the sum of the electric susceptibility): 4.5 min on 16 vCPUs (Intel Xeon).", "Together these used 89 vCPU-minutes."]}}